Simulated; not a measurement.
{"formula": "K2LiBS3", "space_group": "C2", "property": "electric field gradients and quadrupole couplings", "method": {"name": "r²SCAN", "program": "dft", "known_error": "In our tests on 74 crystals, 83 quadrupole couplings of various elements lay typically 10% from the measured ones, and within 25% four times in five, though small ones can be far off."}, "notes": ["The gradients are for atoms at rest. Vzz is the tensor's principal value of largest size. A coupling is the size of eQVzz/h, for the isotope's tabulated quadrupole moment Q (Stone, IAEA, INDC(NDS)-0833, 2021). A site's number counts its element's sites in the structure's order.", "The remaining notes are on the crystal's structure and ground state.", "The gap in r²SCAN is typically 20 to 30% too narrow, by our tests."], "caution": "Some of these results are doubtful; see the notes after them.", "structure": {"cell": {"a": 10.249, "b": 7.662, "c": 8.772, "beta": 104.84}, "sites": [["K", "2a", 0, 0, 0], ["K", "2b", 0, 0.2209, 0.5], ["K", "4c", 0.162, 0.715, 0.6818], ["Li", "4c", 0.1291, 0.4569, 0.979], ["B", "4c", 0.1589, 0.6897, 0.2255], ["S", "4c", 0.0742, 0.4793, 0.2373], ["S", "4c", 0.1443, 0.8757, 0.3474], ["S", "4c", 0.2427, 0.2051, 0.9225]], "relaxed_in": "r²SCAN", "starting_structure": "a calculated one from the Open Quantum Materials Database"}, "values": {"sites": {"K1": {"Vzz_1e21_V_per_m2": 1.79, "asymmetry": 0.11, "isotope": "39K", "quadrupole_coupling_size_MHz": 2.61, "highest_NQR_line_MHz": 1.31}, "K2": {"Vzz_1e21_V_per_m2": 0.81, "asymmetry": 0.16, "isotope": "39K", "quadrupole_coupling_size_MHz": 1.19, "highest_NQR_line_MHz": 0.596}, "K3": {"Vzz_1e21_V_per_m2": 1.32, "asymmetry": 0.74, "isotope": "39K", "quadrupole_coupling_size_MHz": 1.92, "highest_NQR_line_MHz": 1.04}, "Li": {"Vzz_1e21_V_per_m2": 0.083, "asymmetry": 0.39, "isotope": "7Li", "quadrupole_coupling_size_MHz": 0.08, "highest_NQR_line_MHz": 0.041}, "B": {"Vzz_1e21_V_per_m2": 2.35, "asymmetry": 0.14, "Vzz_axis": "at 90° to its shortest bond (to S)", "isotope": "11B", "quadrupole_coupling_size_MHz": 2.31, "highest_NQR_line_MHz": 1.16}, "S1": {"Vzz_1e21_V_per_m2": 9.4, "asymmetry": 0.65, "isotope": "33S", "quadrupole_coupling_size_MHz": 15.8, "highest_NQR_line_MHz": 8.42}, "S2": {"Vzz_1e21_V_per_m2": -10.0, "asymmetry": 0.86, "isotope": "33S", "quadrupole_coupling_size_MHz": 16.8, "highest_NQR_line_MHz": 9.39}, "S3": {"Vzz_1e21_V_per_m2": 9.26, "asymmetry": 0.94, "isotope": "33S", "quadrupole_coupling_size_MHz": 15.5, "highest_NQR_line_MHz": 8.85}}}, "ground_state": {"method": "r²SCAN", "program": "dft", "energy_above_hull_meV_per_atom": 0, "magnetic_order": "none"}, "notes_on_the_results": {"notes": ["Among the atoms of B, Vzz lies along 2 different directions.", "By Löwdin's projections, B's p orbital along the axis of Vzz holds 0.66 electrons, and the two across it 0.83 each on average. These counts move charge from anions to cations, so they compare only between sites with like neighbours, and to about 0.03 electron. In our tests an imbalance of under 0.2 electron followed the gradient poorly.", "Where the asymmetry is near 1, Vzz's sign and axis say little."]}, "run_times": {"this_property": ["r²SCAN single point with electric field gradients (14 atoms, 147 k-points): 7 s on 16 vCPUs (Intel Xeon).", "r²SCAN single point (14 atoms, 147 k-points): 7 s on 16 vCPUs (AMD EPYC).", "Together these used 3.7 vCPU-minutes."]}}